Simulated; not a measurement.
{"formula": "LuPtBi", "space_group": "F-43m", "property": "relaxed structure and ground state", "method": {"name": "optB88-vdW", "program": "VASP 6.6.1", "in_general": "The crystal is relaxed with density functional theory in VASP, a plane-wave PAW code, using optB88-vdW, a nonlocal van der Waals functional, with spin. DFT starts from a learned potential's guess (PET-MAD or PET-OMat) where that lies near the starting structure, and from the starting structure too where the guess goes far. A few collinear magnetic orders are tried wherever a moment survives, and the relaxation keeps the starting symmetry unless such an order lowers it. All this is at 0 K, for perfectly ordered crystals, without zero-point energy, spin–orbit coupling or a Hubbard U. VASP gives the energies, forces and stresses, and our own optimiser moves the atoms and the cell, with the stress corrected for the finite cutoff."}, "structure": {"cell": {"a": 6.668}, "sites": [["Lu", "4a", 0, 0, 0], ["Pt", "4c", 0.25, 0.25, 0.25], ["Bi", "4b", 0.5, 0.5, 0.5]], "relaxed_in": "optB88-vdW", "starting_structure": "a calculated one from the Materials Project", "before_relaxation": {"space_group": "F-43m", "cell": {"a": 6.612}, "sites": [["Lu", "4a", 0, 0, 0], ["Pt", "4c", 0.25, 0.25, 0.25], ["Bi", "4b", 0.5, 0.5, 0.5]]}}, "values": {"volume_Å3_per_atom": 24.71, "density_g_per_cm3": 12.97, "formation_energy_eV_per_atom": -0.985, "band_gap_eV": 0.0, "magnetic_order": "none"}, "notes_on_the_results": {"notes": ["Relaxed LuPtBi: space group F-43m, 3 atoms in the primitive cell, 24.71 Å³ per atom, 12.97 g/cm³", "Neighbours: Lu has 4 Pt at 2.89 Å and 6 Bi at 3.33 Å. Pt has 4 Lu at 2.89 Å and 4 Bi at 2.89 Å. Bi has 4 Pt at 2.89 Å and 6 Lu at 3.33 Å.", "Formation energy: −0.985 eV per atom, from hcp Lu (space group P6_3/mmc), fcc Pt (space group Fm-3m) and rhombohedral Bi (space group R-3m).", "Magnetism: no moments. No lower state came from starting with parallel spins.", "Band gap (optB88-vdW): none, as the valence and conduction bands overlap, by at least 0.24 eV. The density of states at the Fermi level, averaged over about 0.1 eV, is 0.07 per eV per atom."]}, "run_times": {"this_calculation": ["VASP, optB88-vdW single point, 3 runs (3 atoms, light settings): from 16 s (4×4×4 k-mesh, spin-polarised) to 40 s (7×7×7 k-mesh, spin-polarised) on 16 vCPUs, summing to 73 s.", "The learned potential PET-OMat, finite-difference Hessian to precondition DFT's relaxation, 2 runs (3 atoms): 7 to 8 s each on 4 vCPUs (AMD EPYC).", "VASP, optB88-vdW relaxation, 2 runs (3 atoms, 3 steps): 84 s (7×7×7 k-mesh) and 1.8 min (11×11×11 k-mesh) on 16 vCPUs.", "VASP, optB88-vdW single point with band energies (3 atoms, 9×9×9 k-mesh, bands at 258 k-points): 77 s on 16 vCPUs (AMD EPYC).", "Together these used 91 vCPU-minutes."]}}